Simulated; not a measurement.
{"formula": "Mg3HgS4", "space_group": "P-43m", "property": "surface energy and band edges", "of": {"face": "(1 0 0)", "terminations": ["Mg (out of MgHg), with 2 S at 1.48 Å beneath it as cut", "Hg (out of MgHg), with 2 S at 1.48 Å beneath it as cut"]}, "method": {"name": "r²SCAN on a slab, with HSE06 for the band edges that are marked so", "program": "dft", "known_error": "In our tests on ten faces, ionisation energies were on average 0.4 eV off in HSE06 and 0.8 in r²SCAN, and up to 1.1 and 1.7 too low (MgO), and seven faces' affinities 0.3 and 0.4 eV off on average, and up to 0.9 and 1.2; the surface energy is untested."}, "notes": ["The cut shares one plane's atoms unevenly between the two sides, and a face that ends in a whole plane can have very different values.", "The cut breaks 6.1 Hg–S (2.57 Å) and 6.1 Mg–S (2.45 Å) bonds per nm², for the two new faces together.", "The slab's two sides differ, so its energy and stress are their means, and any pair of numbers is in the order of the terminations.", "The slab is bare and stoichiometric. A learned potential (PET-OMat) chose its cut and starting positions, from which r²SCAN relaxed it, with its middle held. A reconstruction may have been missed.", "The values leave out spin–orbit coupling.", "The remaining notes are on the crystal's structure and ground state.", "The gap in r²SCAN is typically 20 to 30% too narrow, by our tests."], "caution": "Some of these results are doubtful; see the notes after them.", "structure": {"cell": {"a": 5.724}, "sites": [["Mg", "3c", 0, 0.5, 0.5], ["Hg", "1a", 0, 0, 0], ["S", "4e", 0.2587, 0.2587, 0.2587]], "relaxed_in": "r²SCAN", "starting_structure": "a calculated one, made by putting other elements into a structure from the Materials Project or the Crystallography Open Database and relaxing it with the learned potential PET-OMat", "slab": {"atoms": 32, "thickness_A": 22.9, "surface_cell": {"a": 5.72, "b": 5.72, "gamma": 90.0}}}, "values": {"mean_surface_energy_J_per_m2": 0.68, "ionisation_energy_eV": [5.63, 6.53], "electron_affinity_eV": [3.23, 4.13], "ionisation_energy_hse06_eV": [6.02, 6.87], "electron_affinity_hse06_eV": [3.04, 3.89], "mean_tensile_surface_stress_averaged_over_directions_N_per_m": -0.4, "outer_atoms_move_out_from_slab_middle_A": [{"Mg": -1.08}, {"Hg": -1.15}]}, "ground_state": {"method": "r²SCAN", "program": "dft", "energy_above_hull_meV_per_atom": 34, "magnetic_order": "none"}, "notes_on_the_results": {"notes": ["Relaxing moves Hg atoms by up to 1.1 Å, so the values are of a face that has rearranged, and may no longer end as it was cut."]}, "run_times": {"this_property": ["The learned potential PET-OMat, first guess at the structure, which DFT may not use (8 atoms): 8 s on 4 vCPUs (AMD EPYC).", "The learned potential PET-OMat, screening and relaxations of candidate slabs, 3 runs (at most 128 atoms): from 59 s (1 face) to 3.9 min (9 faces) on 16 vCPUs (Intel Xeon), summing to 6.2 min.", "r²SCAN single point, 7 runs (cell with vacuum): from 16 s (40 atoms, 12 k-points) to 1.9 min (48 atoms, 50 k-points) on 16 vCPUs, summing to 5.0 min.", "r²SCAN single point, 11 runs: from 8 s (8 atoms, 72 k-points) to 71 s (8 atoms, 1,300 k-points) on 4 vCPUs (AMD EPYC), summing to 5.1 min.", "r²SCAN relaxation in a fixed cell, 6 runs (cell with vacuum): from 10 s (24 atoms, 6 k-points, 5 steps) to 86 s (96 atoms, 4 k-points, 7 steps) on 16 vCPUs (AMD EPYC), summing to 3.4 min.", "r²SCAN single point with band energies, 3 runs (cell with vacuum): from 29 s (32 atoms, 16 k-points, bands at 24 k-points) to 2.0 min (96 atoms, 4 k-points, bands at 12 k-points) on 16 vCPUs (AMD EPYC), summing to 3.3 min.", "r²SCAN single point with band energies (8 atoms, 54 k-points, bands at 1 k-point): 6 s on 4 vCPUs (AMD EPYC).", "HSE06 single point with band energies (8 atoms, 54 k-points, bands at 2 k-points): 14 s on 16 vCPUs (AMD EPYC).", "HSE06 single point, 3 runs (cell with vacuum): from 23 s (24 atoms, 9 k-points) to 1.7 min (64 atoms, 2 k-points) on 16 vCPUs (AMD EPYC), summing to 2.6 min.", "Together these used 5.9 vCPU-hours.", "These runs were for 4 cuts of its faces together."]}}